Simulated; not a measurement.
{"formula": "V2Rh3", "space_group": "Immm", "property": "electric field gradients and quadrupole couplings", "method": {"name": "r²SCAN", "program": "dft", "known_error": "In our tests on 74 crystals, 83 quadrupole couplings of various elements lay typically 10% from the measured ones, and within 25% four times in five, though small ones can be far off."}, "notes": ["The gradients are for atoms at rest. Vzz is the tensor's principal value of largest size. A coupling is the size of eQVzz/h, for the isotope's tabulated quadrupole moment Q (Stone, IAEA, INDC(NDS)-0833, 2021). A site's number counts its element's sites in the structure's order."], "caution": "Some of these results are doubtful; see the notes after them.", "values": {"sites": {"V": {"Vzz_1e21_V_per_m2": 1.04, "asymmetry": 0.38, "Vzz_axis": "along c (towards a neighbouring Rh)", "isotope": "51V", "quadrupole_coupling_size_MHz": 1.3, "highest_NQR_line_MHz": 0.275}, "Rh1": {"Vzz_1e21_V_per_m2": 4.87, "asymmetry": 0.73}, "Rh2": {"Vzz_1e21_V_per_m2": 6.44, "asymmetry": 0.12}}}, "structure": {"cell": {"a": 2.728, "b": 3.556, "c": 13.955}, "sites": [["V", "4i", 0, 0, 0.3945], ["Rh", "2a", 0, 0, 0], ["Rh", "4i", 0, 0, 0.1932]], "relaxed_in": "r²SCAN", "starting_structure": "a calculated one from the Alexandria database"}, "ground_state": {"method": "r²SCAN", "program": "dft", "energy_above_hull_meV_per_atom": 52, "magnetic_order": "none"}, "notes_on_the_results": {"notes": ["By Löwdin's projections, V's d orbitals hold 3.81 electrons, and dxy + dx²−y² − (dxz + dyz)/2 − dz² is +0.05, with z along the axis of Vzz. These counts move charge from anions to cations, so they compare only between sites with like neighbours, and to about 0.03 electron. A positive imbalance makes Vzz more positive, but uneven p orbitals, which aren't counted, often outweigh it.", "At Rh1 and Rh2, a coarser mesh of k-points may change the gradient by up to a quarter, or by 0.04 × 10²¹ V/m² where it is small."]}, "run_times": {"this_property": ["r²SCAN single point with electric field gradients (5 atoms, 6,480 k-points): 12 s on 16 vCPUs (AMD EPYC).", "r²SCAN single point with electric field gradients (5 atoms, 3,125 k-points): 18 s on 4 vCPUs (AMD EPYC).", "r²SCAN single point (5 atoms, 1,296 k-points): 16 s on 4 vCPUs (AMD EPYC).", "Together these used 5.5 vCPU-minutes."]}}